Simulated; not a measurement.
{"formula": "SrBi2Ta2O9", "space_group": "Aea2", "property": "Seebeck coefficient against doping and temperature", "of": {"carriers": "holes"}, "method": {"name": "Boltzmann equation at a constant relaxation time, on r²SCAN's bands with spin–orbit coupling", "program": "The DFT code and BoltzTraP2 26.3.1", "known_error": "In our only tests with gaps over 1 eV in r²SCAN, on three oxides and TiCoSb, whose gaps reach 2.2 eV, it fell short of all 14 measured coefficients, typically by a third. Our checks add no k-points between the lines that a note describes, so a value can occasionally be off by several times what they show, above all where many bands cross near an edge, as in a supercell."}, "notes": ["Each mass is that of one parabolic band with as many holes and the same conductivity or Seebeck coefficient.", "The values without an axis are for grains of all orientations side by side.", "While one sign of carrier conducts, the coefficient depends on how the relaxation time changes with energy, and not on its length. The second set of values has scattering in proportion to the density of states, which in doped crystals missed measurements by more, nearly always falling short, and sometimes had the wrong sign.", "Doping only moves the Fermi level in the static crystal's bands, which is crude at 10²¹ per cm³. Phonon drag and polarons are left out, and whether the crystal can be so doped or so heated isn't calculated."], "caution": "Some of these results are doubtful; see the notes after them.", "structure": {"cell": {"a": 5.554, "b": 25.159, "c": 5.585}, "sites": [["Sr", "4a", 0, 0, 0], ["Bi", "8b", -0.0065, 0.2003, 0.1081], ["Ta", "8b", -0.0004, 0.0833, 0.5016], ["O", "4a", 0, 0, 0.4866], ["O", "8b", -0.0113, 0.158, 0.477], ["O", "8b", 0.2384, 0.076, 0.2304], ["O", "8b", 0.2405, 0.4256, 0.2508], ["O", "8b", 0.2545, 0.2499, 0.8035]], "relaxed_in": "r²SCAN", "starting_structure": "a calculated one from the Open Quantum Materials Database"}, "values": {"net_doping_per_cm3": [1e+18, 1e+19, 1e+20, 1e+21], "seebeck_coefficient_microvolt_per_K": {"300 K": [748, 550, 352, 161], "600 K": [804, 606, 408, 209], "900 K": [831, 633, 434, 234]}, "seebeck_coefficient_with_scattering_by_density_of_states_microvolt_per_K": {"300 K": [733, 535, 340, 171], "600 K": [809, 610, 412, 214], "900 K": [827, 628, 430, 228]}, "seebeck_coefficient_by_axis_microvolt_per_K": {"a": {"300 K": [749, 551, 354, 163], "600 K": [806, 607, 409, 210], "900 K": [830, 632, 433, 233]}, "b": {"300 K": [718, 519, 320, 115], "600 K": [771, 573, 374, 178], "900 K": [834, 636, 438, 248]}, "c": {"300 K": [750, 552, 355, 164], "600 K": [806, 608, 409, 210], "900 K": [831, 633, 434, 234]}}, "conductivity_over_relaxation_time_1e18_per_ohm_m_s": {"300 K": [0.0081, 0.081, 0.81, 7.6], "600 K": [0.0073, 0.073, 0.73, 7.1], "900 K": [0.0067, 0.067, 0.67, 6.6]}, "conductivity_over_relaxation_time_by_axis_1e18_per_ohm_m_s": {"a": {"300 K": [0.012, 0.12, 1.2, 11], "600 K": [0.011, 0.11, 1.1, 11], "900 K": [0.01, 0.1, 0.99, 9.7]}, "b": {"300 K": [0.0013, 0.013, 0.13, 1.1], "600 K": [0.00086, 0.0086, 0.085, 0.75], "900 K": [0.00073, 0.0073, 0.072, 0.68]}, "c": {"300 K": [0.011, 0.11, 1.1, 11], "600 K": [0.01, 0.1, 1.0, 10], "900 K": [0.0095, 0.095, 0.95, 9.3]}}, "fermi_level_below_the_valence_band_top_eV": {"300 K": [-0.16, -0.11, -0.04, 0.03], "600 K": [-0.38, -0.26, -0.14, -0.01], "900 K": [-0.6, -0.42, -0.24, -0.05]}, "conductivity_mass_in_electron_masses": {"300 K": [3.5, 3.5, 3.5, 3.7], "600 K": [3.9, 3.9, 3.9, 4.0], "900 K": [4.2, 4.2, 4.2, 4.3]}, "seebeck_mass_in_electron_masses": {"300 K": [7.2, 7.2, 7.2, 6.8], "600 K": [5.6, 5.6, 5.5, 5.2], "900 K": [4.5, 4.5, 4.5, 4.3]}, "highest_power_factor_over_relaxation_time_1e10_W_per_m_K2_s": {"300 K": 20, "600 K": 31, "900 K": 36}, "doping_at_that_power_factor_per_cm3": {"300 K": 9e+20, "600 K": 1e+21, "900 K": 1e+21}, "seebeck_coefficient_at_that_power_factor_microvolt_per_K": {"300 K": 170, "600 K": 209, "900 K": 234}, "gap_of_these_bands_eV": 2.84}, "ground_state": {"method": "r²SCAN", "program": "dft", "energy_above_hull_meV_per_atom": 5, "magnetic_order": "none"}, "notes_on_the_results": {"notes": ["The bands have a gap of 2.84 eV, against a gap of 2.86 eV without spin–orbit coupling.", "The sums count the calculated bands' states within 1.2 eV of the band edges, with BoltzTraP2's limit on the Fermi function's argument (fd._FD_XMAX) set to 60. For the second set, our script finds the mean squared velocity at each energy in bins of 0.005 meV, on up to eight randomly shifted k-meshes.", "BoltzTraP2 interpolated the bands from 688 k-points that symmetry leaves distinct, and misses further points near the edges by about 1 meV. The crystal's lattice planes lie up to 12.6 Å apart, so each k-point near a band edge was put on a line of 16 across the zone, at right angles to those planes. As a check, the sums were repeated with lines of half as many, and with a Fourier series that is smoother from one line to the next, each time with other random shifts. That changes the given tables of Seebeck coefficients and conductivities by 2% or less, with a coefficient's size taken as at least 86 μV/K and at most 500.", "The highest power factor is sought among the dopings of 10¹⁷ to 10²¹ per cm³ that give the coefficient the carriers' own sign, and leave the Fermi level within 0.5 eV of the gap. At 600 and 900 K it is still rising at one of those limits.", "The remaining notes are on the crystal's structure and ground state.", "The crystal lies 5 meV per atom above another structure of this formula, a measured one (COD 1525918) in space group Cmc2_1.", "Without spin–orbit coupling, a wide gap in r²SCAN of an oxide of Bi is typically within about 10% of the measured edge of absorption."]}, "run_times": {"this_property": ["r²SCAN+SOC single point with band energies, 3 runs (28 atoms, 32 k-points): from 53 s (bands at 27 k-points) to 2.6 min (bands at 125 k-points) on 16 vCPUs (AMD EPYC), summing to 5.7 min.", "r²SCAN+SOC single point with band energies, 3 runs (28 atoms, 32 k-points): from 7.7 min to 11 min (both of those: bands at 162 k-points) on 16 vCPUs (Intel Xeon), summing to 28 min.", "BoltzTraP2, band interpolation and Boltzmann transport, 3 runs (28 atoms, 46 bands): from 33 s (372 irreducible k-points) to 49 s (688 irreducible k-points) on 4 vCPUs (AMD EPYC), summing to 2.1 min.", "Together these used 9.1 vCPU-hours."]}}